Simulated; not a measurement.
{"formula": "Sr2ScInS5", "space_group": "Cmc2_1", "property": "band gap under pressure", "method": {"name": "r²SCAN, from cells of slightly less and more volume with the shape and atoms relaxed, at 0 K", "program": "dft", "known_error": "In our tests of r²SCAN on nine mostly stiff crystals without moments, the gap's dE/d ln V was on average 1.0 eV from the measured one and its dE/dP 7 meV per GPa, though a soft crystal's error per GPa can be many times that."}, "notes": ["The remaining notes are on the crystal's structure and ground state.", "The gap in r²SCAN is typically 20 to 30% too narrow, by our tests."], "caution": "Some of these results are doubtful; see the notes after them.", "structure": {"cell": {"a": 3.955, "b": 17.206, "c": 12.544}, "sites": [["Sr", "4a", 0, 0.1127, 0], ["Sr", "4a", 0, 0.1371, 0.3694], ["Sc", "4a", 0, 0.2164, 0.6573], ["In", "4a", 0, 0.4514, 0.2336], ["S", "4a", 0, 0.0561, 0.6186], ["S", "4a", 0, 0.2847, 0.0225], ["S", "4a", 0, 0.3094, 0.299], ["S", "4a", 0, 0.3599, 0.679], ["S", "4a", 0, 0.4941, 0.9088]], "relaxed_in": "r²SCAN", "starting_structure": "a calculated one from the Alexandria database"}, "values": {"gap_slope_with_pressure_meV_per_GPa": null, "gap_slope_with_log_volume_eV": null, "least_direct_gap_slope_with_log_volume_eV": null, "hydrostatic_bulk_modulus_GPa": 45.0}, "ground_state": {"method": "r²SCAN", "program": "dft", "energy_above_hull_meV_per_atom": 22, "band_gap_eV": 2.19, "magnetic_order": "none"}, "notes_on_the_results": {"notes": ["With 2% less and more volume (steps of 0.02 in ln V), and the shape and atoms relaxed, the pressure changes by +0.94 and −0.86 GPa, which is a bulk modulus of 45.0 GPa. Each 1% of volume changes a by 0.22%, b by 0.43% and c by 0.34%.", "The r²SCAN gap changes by −26 meV when squeezed and by +18 meV when stretched. Those make no single slope. The squeezed side alone gives a dE/d ln V of 1.31 eV and the stretched side 0.89, and neither counts as a result.", "The least direct gap changes by −19 meV when squeezed and by +8 meV when stretched. Those make no single slope. The squeezed side alone gives a dE/d ln V of 0.97 eV and the stretched side 0.41, and neither counts as a result."]}, "run_times": {"this_property": ["r²SCAN relaxation in a fixed cell, 8 runs (18 atoms, 120 k-points): from 23 s (3 steps) to 45 s (7 steps) on 16 vCPUs (AMD EPYC), summing to 4.4 min.", "r²SCAN single point with band energies, 3 runs (18 atoms, 24 k-points, bands at 55 k-points): 15 to 20 s each on 16 vCPUs (AMD EPYC), summing to 52 s.", "Together these used 84 vCPU-minutes."]}}